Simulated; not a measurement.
{"formula": "BaSr2Si3O9", "space_group": "P-1", "property": "band gap", "method": {"name": "HSE06, without phonons or spin–orbit coupling, but for the values that name the coupling", "program": "dft"}, "structure": {"cell": {"a": 6.93, "b": 6.949, "c": 9.882, "alpha": 82.87, "beta": 69.8, "gamma": 77.03}, "sites": [["Ba", "2i", 0.1932, 0.0617, 0.1529], ["Sr", "2i", 0.2548, 0.736, 0.5019], ["Sr", "2i", 0.4307, 0.571, 0.831], ["Si", "2i", 0.013, 0.5597, 0.2025], ["Si", "2i", 0.2233, 0.2293, 0.5238], ["Si", "2i", 0.3415, 0.1058, 0.7853], ["O", "2i", 0.0029, 0.3526, 0.6421], ["O", "2i", 0.109, 0.2431, 0.8734], ["O", "2i", 0.1147, 0.6173, 0.761], ["O", "2i", 0.1532, 0.1209, 0.4207], ["O", "2i", 0.2496, 0.4932, 0.1012], ["O", "2i", 0.3081, 0.0535, 0.6361], ["O", "2i", 0.3824, 0.9149, 0.8875], ["O", "2i", 0.3903, 0.3684, 0.4488], ["O", "2i", 0.4764, 0.7708, 0.2482]], "relaxed_in": "r²SCAN", "starting_structure": "a guess, made by putting other elements into another crystal's structure, and relaxing or resizing it with learned potentials"}, "values": {"band_gap_eV": 6.25, "gap_type": "direct", "valence_top_at": "Γ", "conduction_bottom_at": "Γ", "least_direct_gap_eV": 6.25, "band_gap_with_spin_orbit_eV": 6.25}, "ground_state": {"method": "r²SCAN", "program": "dft", "energy_above_hull_meV_per_atom": 2, "band_gap_eV": 5.23, "magnetic_order": "none"}, "notes_on_the_results": {"notes": ["Spin–orbit coupling doesn't change the gap in r²SCAN on this structure, and so is taken not to change HSE06's."], "on_the_method": {"known_error": "In our tests on 19 crystals other than halides to which it gave over 6 eV, HSE06 missed the measured gap, mostly an edge of absorption, by 0.65 eV on average, and was usually too narrow."}}, "run_times": {"this_property": ["HSE06 single point with band energies (30 atoms, 18 k-points, bands at 8 k-points): 38 s on 16 vCPUs (AMD EPYC).", "r²SCAN+SOC single point with band energies (30 atoms, 24 k-points, with a search for the band edges over many further k-points): 34 s on 16 vCPUs (AMD EPYC).", "Together these used 19 vCPU-minutes.", "Of these, the runs added for a study of the band edges with spin–orbit coupling (methods run: r²SCAN+SOC) used 9.1 vCPU-minutes.", "A calculation may also rest on runs that weren't added for it."]}}